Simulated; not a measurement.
{"formula": "KNaTeO3·3H2O", "space_group": "P31c", "property": "orbital make-up of the electronic states", "method": {"name": "r²SCAN, with Löwdin's projections of the states", "program": "our DFT code", "known_error": "In our tests on 61 crystals, our DFT code and VASP agreed within 0.05 eV on a centre and 1 point on a share nine times in ten, but another choice of orbitals often changes a share by 10 to 60% of itself, and typically moves a centre by 0.1 eV, or by 0.3 for an early metal's d and 0.7 for a metal's p."}, "notes": ["Our DFT code projects the states on free atoms' orbitals, made orthogonal by Löwdin's method, and our own script averages over energy, so counts and shares are approximate.", "A shell's centre is the mean energy of the middle 80% of its filled states, over all its element's atoms, and its marks are the means around their 10% and 90% points. Its count includes its share of the bonds, so a formally empty shell has one too.", "What a shell has below the lowest energy that is counted, as in the 2s bands of N, O and F, is left out, so its count can be short.", "Energies are from the valence-band top, and states are counted down to −12 eV, or −17 for K 3p and Te 5s. A shell may have gaps between its marks, so its centre is a mean and needn't be a level. Weight in a distant band can pull a mark far out, and the centre too.", "The shares of the highest filled and the lowest empty state are means over any states that are degenerate with them. Those within 0.3 eV can differ, since a flatter band nearby can outweigh that state.", "The rest of the states lies in shells that aren't named, such as most elements' outer s, or in no orbital, as between the atoms. Most metals' empty p shells aren't projected on, so their neighbours' counts and shares take in part of that weight.", "These states are calculated without spin–orbit coupling, which would split Te 5p.", "The remaining notes are on the crystal's structure and ground state.", "The gap in r²SCAN is typically 20 to 30% too narrow, by our tests."], "values": {"filled_shells": {"K 3p": {"electrons_per_atom": 6.0, "centre_eV": -11.75, "lower_mark_eV": -11.8, "upper_mark_eV": -11.7}, "H 1s": {"electrons_per_atom": 0.4, "centre_eV": -6.79, "lower_mark_eV": -7.8, "upper_mark_eV": -4.1}, "Te 5s": {"electrons_per_atom": 1.3, "centre_eV": -7.74, "lower_mark_eV": -9.2, "upper_mark_eV": -0.7}, "Te 5p": {"electrons_per_atom": 2.0, "centre_eV": -3.52, "lower_mark_eV": -5.4, "upper_mark_eV": -1.3}, "O 2p": {"electrons_per_atom": 5.1, "centre_eV": -2.77, "lower_mark_eV": -6.9, "upper_mark_eV": -0.8}}, "shares_within_0.3_eV_of_the_valence_band_top_percent": {"O 2p": 75, "Te 5s": 11, "Te 5p": 10, "H 1s": 1, "the rest": 3}, "shares_within_0.3_eV_of_the_conduction_band_bottom_percent": {"Te 5p": 45, "O 2p": 21, "H 1s": 7, "the rest": 28}, "shares_of_the_highest_filled_state_percent": {"O 2p": 76, "Te 5s": 11, "Te 5p": 9, "H 1s": 1, "the rest": 2}, "shares_of_the_lowest_empty_state_percent": {"Te 5p": 42, "O 2p": 21, "H 1s": 7, "the rest": 31}}, "structure": {"cell": {"a": 6.518, "c": 8.863}, "sites": [["K", "2b", "1/3", "2/3", 0], ["Na", "2b", "1/3", "2/3", 0.4283], ["H", "6c", 0.0232, 0.4319, 0.707], ["H", "6c", 0.0565, 0.6829, 0.6971], ["Te", "2a", 0, 0, 0.4694], ["O", "6c", 0.0049, 0.5491, 0.2648], ["O", "6c", 0.0937, 0.2888, 0.5657]], "relaxed_in": "r²SCAN", "starting_structure": "a measured one from the Crystallography Open Database"}, "ground_state": {"method": "r²SCAN", "program": "our DFT code", "energy_above_hull_meV_per_atom": 0, "magnetic_order": "none"}, "notes_on_the_results": {"notes": ["The highest energy at which K 3p holds most of the states is −11.65 eV, and the next band begins 2.30 eV above that."]}, "run_times": {"this_property": ["Our DFT code, r²SCAN single point with density of states (30 atoms, 75 k-points, 700-point k-mesh for the density of states): 43 s on 16 vCPUs (AMD EPYC)."]}}